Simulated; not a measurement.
{"fragment": "SiBrCH3", "formula": "SiCH3Br", "face": "Mo(110)", "about": "Part of a network of reactions for the thermal atomic layer deposition of Mo on itself. The slab was cut from the crystal at rev-vdW-DF2's lattice (a = 3.149 Å), and is 6.7 Å thick, with its lowest 50% of atoms held. In rev-vdW-DF2's tests of this slab with Cl, CO and an adatom, a finer k-mesh than the energies' moved an energy of adsorption by up to 0.03 eV (1.5%), a wider cell (where the site was the same) by 0.02 eV (0.8%), and more held layers by 0.02 eV (0.9%), where the percentages are of those energies' mean size. ", "method": "Plane-wave PAW DFT. rev-vdW-DF2 made the structures and vibrations, from starts that learned potentials proposed, and r²SCAN+rVV10, optB88-vdW and RPBE are single points on those structures. optB88-vdW is close kin to rev-vdW-DF2, so their agreement shows little, and RPBE has no dispersion, so it binds large fragments too weakly. A star marks what is adsorbed. Each fragment is alone in its cell on a clean face, where a film that grows is crowded and rough. Energies are electronic, with no zero-point energy unless they say so. The slab is Mo64, with its lowest 32 atoms held, in a cell of 1.12 nm² by 25 Å, with a dipole correction. Its k-mesh is 2×2 shifted for structures and 3×3 for energies, which are extrapolated from a Gaussian smearing of 0.2 eV. Each energy had a search for lower electronic states. rev-vdW-DF2's also tested for a magnet, and the other methods have spin only where it found one. Free molecules and solids were relaxed in rev-vdW-DF2 too, in cells and meshes of their own, and each method has one cutoff for them and the slab. Atoms count as bonded within 1.22 times the sum of their covalent radii plus 0.1 Å, and hollows of different stacking aren't told apart. Wavenumbers are with the slab held still, so by the reduced mass the stretch of a bond to one of its atoms is too low, by up to about half where that atom is much the lighter.", "search": "The learned potential PET-MAD relaxed 112 starts, which were made by docking it at random sites. It then tried 64 changes to the lowest. Another learned potential relaxed 144 more starts. DFT relaxed 5 of the proposed structures. Its state came from none of those searches' starts, but from a second search or a saddle's descent.", "known_errors": ["Against 9 binding energies of H, O and small molecules on Ru, Rh and Ir, derived from measurements, the mean absolute error was 0.33 eV (29% of the mean size) in rev-vdW-DF2, 0.49 (43%) in r²SCAN+rVV10, 0.33 (29%) in optB88-vdW and 0.29 (25%) in RPBE. In rev-vdW-DF2, all of them were too strong. RPBE's error is mostly that of NH₃ and two alkanes, which it binds too weakly or not at all. In rev-vdW-DF2, 7 differences between them of over 0.2 eV (0.61 on average) were 25% off, and 100% had the right sign. So rev-vdW-DF2 missed our pass mark (0.2 eV and 25%, with differences under 50% off and 85% right in sign). Trends between faces are barely tested. No measured case had a halogen, a precursor or a large ligand, or was on Mo or a compound.", "A random 75 early fragments were searched again, about three times as hard and from another seed. In rev-vdW-DF2 that found a state over 0.1 eV lower (3% of a mean formation energy) in 6 of them, by at most 0.8 eV. The larger ones among them had had about 50 to 65 starts on PET-MAD, where later ones have 112."], "first_starts_that_became_something_else_on_PET-MAD": {"SiCH3* + Br*": 110}, "formation_energy_eV": {"reaction": "CH4(g) + SiH4(g) + HBr(g) → SiBrCH3* + 3 H2(g)", "rev-vdW-DF2": -1.9, "r²SCAN+rVV10": -2.05, "optB88-vdW": -1.85, "RPBE": -1.01, "range": "1.04 eV, 61% of their mean size (0.20 eV without RPBE)", "signs": "agree"}, "in_rev-vdW-DF2": {"bonded": "C to 1 Mo; H to 1 Mo; Si to 3 Mo", "bonds_to_the_slab_Å": {"C1–Mo(s)": [2.7], "H3–Mo(s)": [2.17], "Si5–Mo(s)": [2.47, 2.66, 2.69]}, "own_bonds_Å": {"C1–H2": 1.1, "C1–H3": 1.14, "C1–H4": 1.1, "C1–Si5": 1.92, "Si5–Br6": 2.3}, "bader_charge_e": -0.42, "bader_charges_e": {"C1": -0.74, "H2": 0.04, "H3": -0.04, "H4": 0.05, "Si5": 0.9, "Br6": -0.64}, "work_function_eV": {"clean": 4.84, "with_it": 4.91}, "d_band_centre_of_the_bonded_atoms_when_clean_eV": -0.21, "largest_move_of_a_slab_atom_Å": 0.08, "wavenumbers_cm-1": "8 37 82 112 167 213 229 296 395 617 722 758 1269 1286 1399 2533 2956 3027", "structure_Å": "C1 0.00 0.00 2.73; H2 -0.64 0.74 3.23; H3 -0.71 -0.56 2.04; H4 0.35 -0.75 3.45; Si5 1.54 0.87 1.99; Br6 2.96 0.83 3.79; Mo(s) 0.19 -0.38 0.07; Mo(s) 2.94 -0.36 0.04; Mo(s) 2.00 2.27 0.01"}, "doubts": ["Some of these results are doubtful; see the notes after them."], "notes_on_the_results": {"doubts": ["In DFT 4 of its 5 starts didn't stay whole, and the lowest of those became SiCH3* + Br*, so this minimum may be a high and short-lived one, whose energy is no guide to how strongly the face binds it."]}, "run_times": ["a search for a fragment's poses with the learned potential PET-MAD (70 atoms): 362 s on 16 vCPUs (AMD EPYC).", "relaxations with a learned potential, and not DFT (70 atoms): 19 s on one shared H100.", "rev-vdW-DF2 relaxation of a slab, 6 runs (64 to 70 atoms): 29 to 521 s each on 16 vCPUs (AMD EPYC).", "rev-vdW-DF2 single point on a slab, with a search for lower electronic states, 3 runs (64 to 70 atoms): 20 to 557 s each on 16 vCPUs (AMD EPYC, Intel Xeon).", "r²SCAN+rVV10 single point on a slab, with a search for lower electronic states, 2 runs (64 to 70 atoms): 166 to 373 s each on 16 vCPUs (AMD EPYC, Intel Xeon).", "optB88-vdW single point on a slab, with a search for lower electronic states, 2 runs (64 to 70 atoms): 41 to 85 s each on 16 vCPUs (AMD EPYC, Intel Xeon).", "RPBE single point on a slab, with a search for lower electronic states, 2 runs (64 to 70 atoms): 45 to 75 s each on 16 vCPUs (AMD EPYC, Intel Xeon).", "rev-vdW-DF2 force constants of an adsorbate by finite differences in the DFT code (70 atoms): 537 s on 16 vCPUs (AMD EPYC)."]}